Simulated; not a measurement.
{"formula": "Ta3B2S", "space_group": "P6_3/mmc", "property": "Bader charges", "method": {"name": "r²SCAN, with Bader's analysis of the density", "program": "our DFT code", "known_error": "In our tests on over 100 crystals, our DFT code's and VASP's mean charges of an element differed by 0.01 e in the median, and by about 0.3 e at most, in perchlorates, where our DFT code's match a calculation with all the electrons."}, "notes": ["A Bader charge is not an oxidation state: in a salt it's usually smaller, and in an alloy it also counts how the atoms share the space.", "Our own script averages the atoms' charges, and gives any maximum of the density on a bond between two like atoms of a non-metal or metalloid to those atoms.", "Electrons between the atoms, as in an electride, count as an atom's unless the density has a maximum there.", "The values leave out spin–orbit coupling."], "structure": {"cell": {"a": 3.324, "c": 16.745}, "sites": [["Ta", "2a", 0, 0, 0], ["Ta", "4f", "1/3", "2/3", 0.1448], ["B", "4f", "1/3", "2/3", 0.5778], ["S", "2b", 0, 0, 0.25]], "relaxed_in": "r²SCAN", "starting_structure": "a calculated one from the Open Quantum Materials Database"}, "values": {"mean_charges_e": {"Ta": 1.56, "B": -1.7, "S": -1.28}, "mean_basin_volumes_Å3": {"Ta": 12.5, "B": 12.1, "S": 18.5}}, "ground_state": {"method": "r²SCAN", "program": "our DFT code", "energy_above_hull_meV_per_atom": 95, "magnetic_order": "none"}, "run_times": {"this_property": ["Our DFT code, r²SCAN single point with Bader charges (12 atoms, 675 k-points): 26 s on 4 vCPUs (AMD EPYC)."]}}